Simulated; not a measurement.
{"formula": "CuAlCOCl4", "space_group": "P-1", "property": "electric field gradients and quadrupole couplings", "method": {"name": "r²SCAN+rVV10", "program": "dft", "known_error": "In our tests on 74 crystals, 83 quadrupole couplings of various elements lay typically 10% from the measured ones, and within 25% four times in five, though small ones can be far off."}, "notes": ["The gradients are for atoms at rest. Vzz is the tensor's principal value of largest size. A coupling is the size of eQVzz/h, for the isotope's tabulated quadrupole moment Q (Stone, IAEA, INDC(NDS)-0833, 2021). A site's number counts its element's sites in the structure's order.", "The remaining notes are on the crystal's structure and ground state.", "r²SCAN binds monovalent Cu in halides too weakly against divalent Cu and the metal, by 0.3 to 0.5 eV for each Cu atom in our tests against measurement. So it makes the real CuCl, CuBr and CuI unstable, and halides with less Cu too stable.", "r²SCAN+rVV10 puts Cu's and Ag's filled d levels too high, so such a compound's gap is typically 1 to 2 eV too narrow, and can close."], "caution": "Some of these results are doubtful; see the notes after them.", "structure": {"cell": {"a": 6.889, "b": 6.664, "c": 8.443, "alpha": 69.93, "beta": 84.7, "gamma": 86.1}, "sites": [["Cu", "2i", 0.2421, 0.0266, 0.2256], ["Al", "2i", 0.2497, 0.214, 0.7612], ["C", "2i", 0.2639, 0.294, 0.2265], ["O", "2i", 0.2859, 0.4562, 0.2359], ["Cl", "2i", 0.0195, 0.1814, 0.6139], ["Cl", "2i", 0.211, 0.4964, 0.8212], ["Cl", "2i", 0.2569, 0.9266, 0.9846], ["Cl", "2i", 0.4824, 0.7912, 0.3926]], "relaxed_in": "r²SCAN+rVV10", "starting_structure": "a calculated one from the Materials Cloud three-dimensional crystals database, as copied in the data set Massive Atomic Diversity"}, "values": {"sites": {"Cu": {"Vzz_1e21_V_per_m2": -4.89, "asymmetry": 0.2, "Vzz_axis": "towards a neighbouring C", "isotope": "63Cu", "quadrupole_coupling_size_MHz": 26.0, "highest_NQR_line_MHz": 13.1}, "Al": {"Vzz_1e21_V_per_m2": -1.45, "asymmetry": 0.22, "isotope": "27Al", "quadrupole_coupling_size_MHz": 5.14, "highest_NQR_line_MHz": 1.53}, "C": {"Vzz_1e21_V_per_m2": -7.56, "asymmetry": 0.0}, "O": {"Vzz_1e21_V_per_m2": -4.32, "asymmetry": 0.09, "isotope": "17O", "quadrupole_coupling_size_MHz": 2.67, "highest_NQR_line_MHz": 0.801}, "Cl1": {"Vzz_1e21_V_per_m2": 11.4, "asymmetry": 0.78, "isotope": "35Cl", "quadrupole_coupling_size_MHz": 22.4, "highest_NQR_line_MHz": 12.3}, "Cl2": {"Vzz_1e21_V_per_m2": 12.6, "asymmetry": 0.07, "isotope": "35Cl", "quadrupole_coupling_size_MHz": 24.8, "highest_NQR_line_MHz": 12.4}, "Cl3": {"Vzz_1e21_V_per_m2": 10.5, "asymmetry": 0.83, "isotope": "35Cl", "quadrupole_coupling_size_MHz": 20.7, "highest_NQR_line_MHz": 11.5}, "Cl4": {"Vzz_1e21_V_per_m2": 11.1, "asymmetry": 0.86, "isotope": "35Cl", "quadrupole_coupling_size_MHz": 22.0, "highest_NQR_line_MHz": 12.3}}}, "ground_state": {"method": "r²SCAN+rVV10", "program": "dft", "energy_above_hull_meV_per_atom": 134, "magnetic_order": "none"}, "notes_on_the_results": {"notes": ["By Löwdin's projections, Cu's d orbitals hold 9.71 electrons, and dxy + dx²−y² − (dxz + dyz)/2 − dz² is +0.14, with z along the axis of Vzz. These counts move charge from anions to cations, so they compare only between sites with like neighbours, and to about 0.03 electron. A positive imbalance makes Vzz more positive, but uneven p orbitals, which aren't counted, often outweigh it.", "Where the asymmetry is near 1, Vzz's sign and axis say little.", "The remaining notes are on the crystal's structure and ground state.", "The crystal's relaxation moved far from the starting structure."]}, "run_times": {"this_property": ["r²SCAN+rVV10 single point with electric field gradients (16 atoms, 120 k-points): 15 s on 16 vCPUs (AMD EPYC).", "r²SCAN+rVV10 single point (16 atoms, 120 k-points): 22 s on 16 vCPUs (AMD EPYC).", "Together these used 9.9 vCPU-minutes."]}}